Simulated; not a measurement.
{"formula": "Ir6InB5", "space_group": "C2/m", "property": "orbital make-up of the electronic states", "method": {"name": "r²SCAN, with Löwdin's projections of the states", "program": "our DFT code", "known_error": "In our tests on 61 crystals, our DFT code and VASP agreed within 0.05 eV on a centre and 1 point on a share nine times in ten, but another choice of orbitals often changes a share by 10 to 60% of itself, and typically moves a centre by 0.1 eV, or by 0.3 for an early metal's d and 0.7 for a metal's p."}, "notes": ["Our DFT code projects the states on free atoms' orbitals, made orthogonal by Löwdin's method, and our own script averages over energy, so counts and shares are approximate.", "A shell's centre is the mean energy of the middle 80% of its filled states, over all its element's atoms, and its marks are the means around their 10% and 90% points. Its count includes its share of the bonds, so a formally empty shell has one too.", "Energies are from the Fermi level, and states are counted down to −12 eV, or −17 for In 5s, In 5p and B 2p. A shell may have gaps between its marks, so its centre is a mean and needn't be a level. Weight in a distant band can pull a mark far out, and the centre too.", "Densities of states are of both spins, and are converged to about 5%, except beside narrow peaks and in dips. Those at the Fermi level are averaged over about 0.1 eV, so beside a steep edge they take in its tail.", "The rest of the states lies in shells that aren't named, such as most elements' outer s, or in no orbital, as between the atoms. Most metals' empty p shells aren't projected on, so their neighbours' counts and shares take in part of that weight.", "These states are calculated without spin–orbit coupling, which would split In 5p and Ir 5d."], "structure": {"cell": {"a": 6.482, "b": 8.652, "c": 6.162, "beta": 118.88}, "sites": [["Ir", "4i", 0.3327, 0, 0.7344], ["Ir", "8j", 0.1389, 0.2843, 0.7516], ["In", "2a", 0, 0, 0], ["B", "2d", 0, 0.5, 0.5], ["B", "4g", 0, 0.3057, 0], ["B", "4h", 0, 0.104, 0.5]], "relaxed_in": "r²SCAN", "starting_structure": "a calculated one from the Alexandria database"}, "values": {"filled_shells": {"Ir 5d": {"electrons_per_atom": 7.9, "centre_eV": -3.73, "lower_mark_eV": -7.2, "upper_mark_eV": -1.1}, "In 5s": {"electrons_per_atom": 1.1, "centre_eV": -5.88, "lower_mark_eV": -9.7, "upper_mark_eV": -0.7}, "In 5p": {"electrons_per_atom": 1.6, "centre_eV": -5.14, "lower_mark_eV": -10.6, "upper_mark_eV": -1.3}, "B 2p": {"electrons_per_atom": 2.5, "centre_eV": -5.34, "lower_mark_eV": -8.3, "upper_mark_eV": -2.3}}, "states_at_the_fermi_level_per_eV_per_atom": 0.35, "mean_states_per_eV_per_atom_in_ranges_from_the_fermi_level": {"−1.5 to 0 eV": 0.54, "−0.3 to 0 eV": 0.39, "0 to 0.3 eV": 0.26, "0 to 1.5 eV": 0.27}, "shares_at_the_fermi_level_percent": {"Ir 5d": 65, "B 2p": 12, "In 5s": 5, "In 5p": 4, "the rest": 15}, "states_at_the_fermi_level_per_eV_per_atom_of_its_element": {"Ir 5d": 0.45, "In 5s": 0.21, "In 5p": 0.15, "B 2p": 0.1}}, "ground_state": {"method": "r²SCAN", "program": "our DFT code", "energy_above_hull_meV_per_atom": 82, "magnetic_order": "none"}, "notes_on_the_results": {"notes": ["Within 1.5 eV of the Fermi level the density of states, per eV and atom and averaged over about 0.1 eV, is highest (0.92) at −1.40 eV. Within 1.5 eV of the Fermi level it is lowest (0.22) at +0.65 eV."]}, "run_times": {"this_property": ["Our DFT code, r²SCAN single point with density of states (12 atoms, 448 k-points, 2,352-point k-mesh for the density of states): 62 s on 16 vCPUs (Intel Xeon)."]}}